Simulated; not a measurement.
{"formula": "Cd2GeO4", "space_group": "Pnma", "property": "the gap and the moments in a hybrid functional", "method": {"name": "a hybrid functional, starting from the crystal as relaxed in r²SCAN", "program": "dft", "settings": {"hybrid": "r2SCANh"}, "run_in": "r²SCANh", "as_run": ["The DFT code calculated the crystal as relaxed in r²SCAN, with no atom moved, in r²SCANh, which has 10% exact exchange at every range, with the rest of exchange and correlation from r²SCAN."], "in_general": "Bands and any moments are made self-consistent in the hybrid from the ground state's magnetic order, with atoms held and without spin–orbit coupling. The less a crystal screens, the more exact exchange it needs. In our tests against 125 nonmagnetic solids' measured gaps, HSE06 was mostly nearer where PBE0 gave under 5 eV, which averaged 0.5 too wide. PBE0 was nearer above. Beyond 6.5 eV both fell short. The DFT code gives the levels and the moments, and our own scripts find the band edges among them."}, "notes": ["The DFT code calculated the crystal as relaxed in r²SCAN, with no atom moved, in r²SCANh, which has 10% exact exchange at every range, with the rest of exchange and correlation from r²SCAN."], "structure": {"cell": {"a": 11.179, "b": 6.597, "c": 5.22}, "sites": [["Cd", "4a", 0, 0, 0], ["Cd", "4c", 0.2197, 0.25, 0.4883], ["Ge", "4c", 0.4017, 0.25, 0.933], ["O", "4c", 0.0471, 0.25, 0.7105], ["O", "4c", 0.4038, 0.25, 0.2668], ["O", "8d", 0.1652, 0.539, 0.2801]], "relaxed_in": "r²SCAN", "starting_structure": "a measured one from the Crystallography Open Database"}, "values": {"band_gap_by_r²SCANh_in_eV": 2.58}, "notes_on_the_results": {"notes": ["Band gap (r²SCANh): 2.58 eV, direct, at Γ. r²SCAN's own gap is 1.75 eV, and direct."]}, "run_times": {"this_calculation": ["r²SCANh single point with band energies (28 atoms, 30 k-points, bands at 7 k-points): 45 s on 16 vCPUs (AMD EPYC)."]}}